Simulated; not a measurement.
{"formula": "La4PdGe", "space_group": "Pmmn", "property": "optical response and colour of a metal", "method": {"name": "r²SCAN", "program": "dft", "known_error": "In our tests on 21 metals, its reflectance near 633 nm missed the measured one by 4 percentage points in the median, but by 19 to 28 in copper, TiN and AuAl₂, and in an earlier test by 38 in VN."}, "notes": ["The spectrum is that of independent particles, without local fields or spin–orbit coupling. The free electrons' damping isn't calculated, but taken as 0.1 eV. The transitions between bands are smeared by 0.1 eV, and their lifetimes, which would smooth peaks and dips, are left out.", "A reflectance is a flat surface's at normal incidence, and the colour is that of its mirror reflection in daylight. They and ε are means over polarisations. The film is free-standing and has that mean ε, and the sunlight is AM1.5G. The sphere is far smaller than the wavelength, and a value for a range is a mean over photon energy.", "r²SCAN misplaces the f levels of La, so the transitions from or to them are unreliable.", "The lowest plasmon is taken as the first energy at which ε₁ rises through zero with an ε₂ under 2, or under 5 if that zero is sharp. The strongest peak of energy loss can lie far higher. Over 8 eV ε₁ often grazes zero, so the plasmon can be many eV wide, and another zero could have counted. Its energy hasn't been tested against measurement."], "values": {"unscreened_plasma_energy_of_free_electrons_eV": 2.71, "least_unscreened_plasma_energy_over_polarisations_eV": 2.31, "polarisation_of_plasmon_and_onset": "along a", "lowest_plasmon_eV": 11.05, "interband_onset_eV": null, "reflectance_percent": {"450 nm": 53, "550 nm": 57, "633 nm": 56, "650 nm": 56}, "permittivity_at_633_nm": {"ε1": -1.8, "ε2": 20}, "interband_ε2": {"0.5 eV": 79, "0.75 eV": 52, "1 eV": 45, "1.25 eV": 36, "1.5 eV": 25, "2 eV": 20, "3 eV": 12, "5 eV": 6.4}, "plasmonic_quality_−ε1/ε2_at_633_nm": 0.09, "colour_CIELAB": {"L*": 80, "a*": -3, "b*": 3, "C*": 4}, "sunlight_absorbed_by_an_opaque_piece_percent": 39, "daylight_through_a_10_nm_film_percent": 23, "width_of_hyperbolic_range_eV": 0.0, "absorption_of_a_small_sphere_in_water_um2_per_um3": {"400 to 700 nm": 17, "700 to 1350 nm": 5.0}, "mean_interband_ε2_from_800_to_2500_nm": 45}, "structure": {"origin_choice": 2, "cell": {"a": 5.192, "b": 7.192, "c": 9.039}, "sites": [["La", "2a", 0.25, 0.25, 0.1176], ["La", "2b", 0.25, 0.75, 0.4441], ["La", "4e", 0.25, 0.0257, 0.783], ["Pd", "2a", 0.25, 0.25, 0.4316], ["Ge", "2b", 0.25, 0.75, 0.0888]], "relaxed_in": "r²SCAN", "starting_structure": "a calculated one from the Alexandria database"}, "ground_state": {"method": "r²SCAN", "program": "dft", "energy_above_hull_meV_per_atom": 104, "magnetic_order": "none"}, "notes_on_the_results": {"notes": ["The free electrons' plasma energy is 2.71 eV (3.0 along a, 2.8 along b and 2.3 along c). The plasmon is given for light polarised along a, where the crystal conducts best. That polarisation's ε₁ first rises through zero at 0.58 eV, but with an ε₂ of 57 that is too damped to count as a plasmon. The lowest zero that is sharp, or has little loss, is the plasmon at 11.05 eV.", "For light polarised along a, the ε₂ of the transitions between bands is already over 1 at 0.3 eV, the lowest energy that is looked at, so no onset is given. A clear window, in which it stays under 1 just above the plasmon, is looked for only where the plasmon lies under 5 eV.", "At 633 nm, by axis, ε is 0.97 + 21i along a, −3.8 + 17i along b and −2.7 + 21i along c. Depending on the polarisation, it reflects 54% along a, 56% along b and 57% along c, a contrast of 3 points.", "The absorption of a small sphere of it in water has no strong, clear peak between 0.5 and 5 eV, but rises to 83 μm² per μm³ by 5 eV. The sphere's plasmon needs ε₁ near −3.5 and a small ε₂.", "From 0.58 eV to 1.15 eV, ε₁ is negative for one polarisation and positive for another, and that is the widest of several such stretches. But to count as hyperbolic it has to be larger in size than ε₂ in both, and no such range is 0.05 eV wide. Within that stretch it comes nearest at 0.81 eV, where ε is 13 + 50i along a, −13 + 44i along b and −7.9 + 61i along c.", "The remaining notes are on the crystal's structure and ground state.", "The crystal's relaxation began in space group P2_1/m with 12 atoms in the primitive cell, and ended within 0.03 Å of the higher symmetry of space group Pmmn."]}, "run_times": {"this_property": ["r²SCAN single point with independent-particle optics (12 atoms, 168 k-points, 84-point k-mesh for the optics, 277 bands, k·p interpolation between the k-points): 2.6 min on 16 vCPUs (Intel Xeon)."]}}